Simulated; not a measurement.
{"series": "A free film of tetragonal (P4₂/nmc) Hf0.5Zr0.5O2 with (101) faces, at its crystal's own lattice, bare", "what_changes": "the thickness", "about": "These values are gathered from the members' own records, and the series may have further members that aren't given here. A pair of members is compared in the methods that have both. The methods disagree on it if two put it in opposite orders, each by more than any stated margin, and it's otherwise too close to tell if one is within that margin. Signs are counted likewise. A percentage is null where the mean size is within the margin. Agreement between methods doesn't show that they're right.", "quantities": [{"quantity": "the mean surface energy of its two faces, in J/m²", "methods_and_checks": ["Single points, in VASP unless another code is named, on r²SCAN+rVV10 structures that the learned potential PET-MAD searched, at 0 K with static nuclei. One-shot HSE06 is HSE06's energy and levels on r²SCAN+rVV10's orbitals, without self-consistency. r²SCAN+rVV10's bare surface energies, as means over Wulff shapes, against 17 measured on oxides, nearly all by calorimetry on powders: 28% off on average (our mark is 25%), and 7 are too large in size; the changes between them are 79% off (mark 50%), and 37 of 49 go the right way. This missed our marks. The measurements disagree too: monoclinic ZrO2 has 3.45 J/m² by its heat of solution (Radha et al., 2009), and 1.93 by that of adsorbing water (Drazin and Castro, 2015). r²SCAN+rVV10's shifts of the outer atoms, against 18 from diffraction on TiO2, Al2O3, MgO and ZnO: 64% off on average (our mark is 40%), and 12 are too large in size; 16 of 18 have the right sign. This missed our marks. A search with twice the effort, from another seed, found a lower form, by over 0.02 J/m², in 0 of 40 bare films that keep their phase. The largest gain was 0.00 J/m², or 0% of their mean surface energy. The records give the forms so found, but a film with no such start may have missed as much."], "members": [{"member": "2 layers", "r²SCAN+rVV10": 1.434, "r²SCAN": 1.214, "PBEsol": 1.159, "LDA": 1.387, "one-shot HSE06": 1.123, "HSE06": 1.12}, {"member": "3 layers", "note": "A film that we count as having left this phase is 0.02 J/m² lower in r²SCAN+rVV10.", "r²SCAN+rVV10": 1.494, "r²SCAN": 1.265, "PBEsol": 1.208, "LDA": 1.437, "one-shot HSE06": 1.17, "HSE06": 1.168, "PBEsol in Quantum ESPRESSO": 1.233}, {"member": "4 layers", "r²SCAN+rVV10": 1.503, "r²SCAN": 1.273, "PBEsol": 1.214, "LDA": 1.441, "one-shot HSE06": 1.178, "HSE06": 1.175}, {"member": "5 layers", "note": "A film that we count as having left this phase is 0.03 J/m² lower in r²SCAN+rVV10.", "r²SCAN+rVV10": 1.507, "r²SCAN": 1.276, "PBEsol": 1.217, "LDA": 1.444, "one-shot HSE06": 1.18}, {"member": "6 layers", "r²SCAN+rVV10": 1.509, "r²SCAN": 1.277, "PBEsol": 1.217, "LDA": 1.443, "one-shot HSE06": 1.177}, {"member": "8 layers", "r²SCAN+rVV10": 1.509, "r²SCAN": 1.277, "PBEsol": 1.216, "LDA": 1.44, "one-shot HSE06": 1.178}, {"member": "10 layers", "r²SCAN+rVV10": 1.508, "r²SCAN": 1.275, "PBEsol": 1.216, "LDA": 1.443, "one-shot HSE06": 1.173}], "agreement": {"margin": 0.02, "all methods": {"on_each_member's_sign": {"agree": 7, "disagree": 0}, "on_each_pair's_order": {"agree": 6, "disagree": 0, "too_close_to_tell": 15}}, "r²SCAN against r²SCAN+rVV10": {"on_each_member's_sign": {"agree": 7, "disagree": 0}, "on_each_pair's_order": {"agree": 6, "disagree": 0, "too_close_to_tell": 15}, "mean_difference": -0.23, "mean_absolute_difference_as_percent_of_the_mean_size": 15.4, "mean_absolute_difference_in_changes_between_members_as_percent_of_their_mean_size": 18.1}, "PBEsol against r²SCAN+rVV10": {"on_each_member's_sign": {"agree": 7, "disagree": 0}, "on_each_pair's_order": {"agree": 6, "disagree": 0, "too_close_to_tell": 15}, "mean_difference": -0.288, "mean_absolute_difference_as_percent_of_the_mean_size": 19.3, "mean_absolute_difference_in_changes_between_members_as_percent_of_their_mean_size": 26.5}, "LDA against r²SCAN+rVV10": {"on_each_member's_sign": {"agree": 7, "disagree": 0}, "on_each_pair's_order": {"agree": 6, "disagree": 0, "too_close_to_tell": 15}, "mean_difference": -0.0613, "mean_absolute_difference_as_percent_of_the_mean_size": 4.1, "mean_absolute_difference_in_changes_between_members_as_percent_of_their_mean_size": 33.5}, "one-shot HSE06 against r²SCAN+rVV10": {"on_each_member's_sign": {"agree": 7, "disagree": 0}, "on_each_pair's_order": {"agree": 6, "disagree": 0, "too_close_to_tell": 15}, "mean_difference": -0.326, "mean_absolute_difference_as_percent_of_the_mean_size": 21.8, "mean_absolute_difference_in_changes_between_members_as_percent_of_their_mean_size": 36.2}, "HSE06 against r²SCAN+rVV10": {"on_each_member's_sign": {"agree": 3, "disagree": 0}, "on_each_pair's_order": {"agree": 2, "disagree": 0, "too_close_to_tell": 1}, "mean_difference": -0.323, "mean_absolute_difference_as_percent_of_the_mean_size": 21.8, "mean_absolute_difference_in_changes_between_members_as_percent_of_their_mean_size": 20.3}}}, {"quantity": "the film's energy over the compound's usual crystal, in meV per cation", "methods_and_checks": ["Single points, in VASP unless another code is named, on r²SCAN+rVV10 structures that the learned potential PET-MAD searched, at 0 K with static nuclei. One-shot HSE06 is HSE06's energy and levels on r²SCAN+rVV10's orbitals, without self-consistency. r²SCAN+rVV10's bare surface energies, as means over Wulff shapes, against 17 measured on oxides, nearly all by calorimetry on powders: 28% off on average (our mark is 25%), and 7 are too large in size; the changes between them are 79% off (mark 50%), and 37 of 49 go the right way. This missed our marks. The measurements disagree too: monoclinic ZrO2 has 3.45 J/m² by its heat of solution (Radha et al., 2009), and 1.93 by that of adsorbing water (Drazin and Castro, 2015). r²SCAN+rVV10's shifts of the outer atoms, against 18 from diffraction on TiO2, Al2O3, MgO and ZnO: 64% off on average (our mark is 40%), and 12 are too large in size; 16 of 18 have the right sign. This missed our marks. A search with twice the effort, from another seed, found a lower form, by over 0.02 J/m², in 0 of 40 bare films that keep their phase. The largest gain was 0.00 J/m², or 0% of their mean surface energy. The records give the forms so found, but a film with no such start may have missed as much."], "members": [{"member": "2 layers", "r²SCAN+rVV10": 1103.5, "r²SCAN": 967.8, "PBEsol": 921.8, "LDA": 1060.1, "one-shot HSE06": 915.8, "HSE06": 913.0}, {"member": "3 layers", "note": "A film that we count as having left this phase is 0.02 J/m² lower in r²SCAN+rVV10.", "r²SCAN+rVV10": 795.5, "r²SCAN": 707.5, "PBEsol": 673.0, "LDA": 758.7, "one-shot HSE06": 674.5, "HSE06": 672.4}, {"member": "4 layers", "r²SCAN+rVV10": 623.7, "r²SCAN": 561.9, "PBEsol": 533.6, "LDA": 591.4, "one-shot HSE06": 540.1, "HSE06": 538.2}, {"member": "5 layers", "note": "A film that we count as having left this phase is 0.03 J/m² lower in r²SCAN+rVV10.", "r²SCAN+rVV10": 519.0, "r²SCAN": 473.2, "PBEsol": 449.1, "LDA": 491.0, "one-shot HSE06": 457.9}, {"member": "6 layers", "r²SCAN+rVV10": 448.7, "r²SCAN": 413.6, "PBEsol": 392.1, "LDA": 423.0, "one-shot HSE06": 401.8}, {"member": "8 layers", "r²SCAN+rVV10": 360.2, "r²SCAN": 338.8, "PBEsol": 320.6, "LDA": 337.9, "one-shot HSE06": 333.0}, {"member": "10 layers", "r²SCAN+rVV10": 307.1, "r²SCAN": 293.6, "PBEsol": 277.8, "LDA": 287.6, "one-shot HSE06": 291.0}], "agreement": {"margin": 3.0, "all methods": {"on_each_member's_sign": {"agree": 7, "disagree": 0}, "on_each_pair's_order": {"agree": 21, "disagree": 0}}, "r²SCAN against r²SCAN+rVV10": {"on_each_member's_sign": {"agree": 7, "disagree": 0}, "on_each_pair's_order": {"agree": 21, "disagree": 0}, "mean_difference": -57.3, "mean_absolute_difference_as_percent_of_the_mean_size": 9.7, "mean_absolute_difference_in_changes_between_members_as_percent_of_their_mean_size": 15.3}, "PBEsol against r²SCAN+rVV10": {"on_each_member's_sign": {"agree": 7, "disagree": 0}, "on_each_pair's_order": {"agree": 21, "disagree": 0}, "mean_difference": -84.2, "mean_absolute_difference_as_percent_of_the_mean_size": 14.2, "mean_absolute_difference_in_changes_between_members_as_percent_of_their_mean_size": 19.1}, "LDA against r²SCAN+rVV10": {"on_each_member's_sign": {"agree": 7, "disagree": 0}, "on_each_pair's_order": {"agree": 21, "disagree": 0}, "mean_difference": -29.7, "mean_absolute_difference_as_percent_of_the_mean_size": 5.0, "mean_absolute_difference_in_changes_between_members_as_percent_of_their_mean_size": 3.1}, "one-shot HSE06 against r²SCAN+rVV10": {"on_each_member's_sign": {"agree": 7, "disagree": 0}, "on_each_pair's_order": {"agree": 21, "disagree": 0}, "mean_difference": -77.7, "mean_absolute_difference_as_percent_of_the_mean_size": 13.1, "mean_absolute_difference_in_changes_between_members_as_percent_of_their_mean_size": 21.5}, "HSE06 against r²SCAN+rVV10": {"on_each_member's_sign": {"agree": 3, "disagree": 0}, "on_each_pair's_order": {"agree": 3, "disagree": 0}, "mean_difference": -133.0, "mean_absolute_difference_as_percent_of_the_mean_size": 15.8, "mean_absolute_difference_in_changes_between_members_as_percent_of_their_mean_size": 21.9}}}, {"quantity": "the film's gap, in eV", "methods_and_checks": ["Single points, in VASP unless another code is named, on r²SCAN+rVV10 structures that the learned potential PET-MAD searched, at 0 K with static nuclei. One-shot HSE06 is HSE06's energy and levels on r²SCAN+rVV10's orbitals, without self-consistency. The crystals' ionisation energies in HSE06, one-shot or self-consistent, against 9 from photoemission on oxides and GaN: 7% off on average (our mark is 10%), and 3 are too large in size; the changes between them are 71% off (mark 50%), and 24 of 27 go the right way. This missed our marks. A search with twice the effort, from another seed, found a lower form, by over 0.02 J/m², in 0 of 40 bare films that keep their phase. The largest gain was 0.00 J/m², or 0% of their mean surface energy. The records give the forms so found, but a film with no such start may have missed as much. One-shot gaps are wider than self-consistent ones by 10% in TiO2, 32% in CeO2, and within 5% of them in our other compounds that had both."], "members": [{"member": "2 layers", "r²SCAN+rVV10": 4.48, "one-shot HSE06": 5.71, "HSE06": 5.59}, {"member": "3 layers", "note": "A film that we count as having left this phase is 0.02 J/m² lower in r²SCAN+rVV10.", "r²SCAN+rVV10": 4.41, "one-shot HSE06": 5.66, "HSE06": 5.54}, {"member": "4 layers", "r²SCAN+rVV10": 4.39, "one-shot HSE06": 5.64, "HSE06": 5.53}, {"member": "5 layers", "note": "A film that we count as having left this phase is 0.03 J/m² lower in r²SCAN+rVV10.", "r²SCAN+rVV10": 4.38, "one-shot HSE06": 5.63}, {"member": "6 layers", "r²SCAN+rVV10": 4.37, "one-shot HSE06": 5.63}, {"member": "8 layers", "r²SCAN+rVV10": 4.36, "one-shot HSE06": 5.62}, {"member": "10 layers", "r²SCAN+rVV10": 4.36, "one-shot HSE06": 5.62}], "agreement": {"margin": 0.05, "all methods": {"on_each_member's_sign": {"agree": 7, "disagree": 0}, "on_each_pair's_order": {"agree": 5, "disagree": 0, "too_close_to_tell": 16}}, "one-shot HSE06 against r²SCAN+rVV10": {"on_each_member's_sign": {"agree": 7, "disagree": 0}, "on_each_pair's_order": {"agree": 5, "disagree": 0, "too_close_to_tell": 16}, "mean_difference": 1.25, "mean_absolute_difference_as_percent_of_the_mean_size": 28.5, "mean_absolute_difference_in_changes_between_members_as_percent_of_their_mean_size": null}, "HSE06 against r²SCAN+rVV10": {"on_each_member's_sign": {"agree": 3, "disagree": 0}, "on_each_pair's_order": {"agree": 1, "disagree": 0, "too_close_to_tell": 2}, "mean_difference": 1.13, "mean_absolute_difference_as_percent_of_the_mean_size": 25.5, "mean_absolute_difference_in_changes_between_members_as_percent_of_their_mean_size": 33.3}}}, {"quantity": "the crystal's ionisation energy through the film's faces, as their mean, in eV", "methods_and_checks": ["Single points, in VASP unless another code is named, on r²SCAN+rVV10 structures that the learned potential PET-MAD searched, at 0 K with static nuclei. One-shot HSE06 is HSE06's energy and levels on r²SCAN+rVV10's orbitals, without self-consistency. The crystals' ionisation energies in HSE06, one-shot or self-consistent, against 9 from photoemission on oxides and GaN: 7% off on average (our mark is 10%), and 3 are too large in size; the changes between them are 71% off (mark 50%), and 24 of 27 go the right way. This missed our marks. A search with twice the effort, from another seed, found a lower form, by over 0.02 J/m², in 0 of 40 bare films that keep their phase. The largest gain was 0.00 J/m², or 0% of their mean surface energy. The records give the forms so found, but a film with no such start may have missed as much. One-shot gaps are wider than self-consistent ones by 10% in TiO2, 32% in CeO2, and within 5% of them in our other compounds that had both."], "members": [{"member": "2 layers", "r²SCAN+rVV10": 7.68, "one-shot HSE06": 8.39, "HSE06": 8.35}, {"member": "3 layers", "note": "A film that we count as having left this phase is 0.02 J/m² lower in r²SCAN+rVV10.", "r²SCAN+rVV10": 7.66, "one-shot HSE06": 8.36, "HSE06": 8.31}, {"member": "4 layers", "r²SCAN+rVV10": 7.65, "one-shot HSE06": 8.35, "HSE06": 8.3}, {"member": "5 layers", "note": "A film that we count as having left this phase is 0.03 J/m² lower in r²SCAN+rVV10.", "r²SCAN+rVV10": 7.64, "one-shot HSE06": 8.34}, {"member": "6 layers", "r²SCAN+rVV10": 7.62, "one-shot HSE06": 8.32}, {"member": "8 layers", "r²SCAN+rVV10": 7.62, "one-shot HSE06": 8.32}, {"member": "10 layers", "r²SCAN+rVV10": 7.6, "one-shot HSE06": 8.3}], "agreement": {"margin": 0.05, "all methods": {"on_each_member's_sign": {"agree": 7, "disagree": 0}, "on_each_pair's_order": {"agree": 4, "disagree": 0, "too_close_to_tell": 17}}, "one-shot HSE06 against r²SCAN+rVV10": {"on_each_member's_sign": {"agree": 7, "disagree": 0}, "on_each_pair's_order": {"agree": 4, "disagree": 0, "too_close_to_tell": 17}, "mean_difference": 0.701, "mean_absolute_difference_as_percent_of_the_mean_size": 9.2, "mean_absolute_difference_in_changes_between_members_as_percent_of_their_mean_size": null}, "HSE06 against r²SCAN+rVV10": {"on_each_member's_sign": {"agree": 3, "disagree": 0}, "on_each_pair's_order": {"agree": 0, "disagree": 0, "too_close_to_tell": 3}, "mean_difference": 0.657, "mean_absolute_difference_as_percent_of_the_mean_size": 8.6, "mean_absolute_difference_in_changes_between_members_as_percent_of_their_mean_size": null}}}, {"quantity": "the mean surface stress, in N/m", "methods_and_checks": ["Single points, in VASP unless another code is named, on r²SCAN+rVV10 structures that the learned potential PET-MAD searched, at 0 K with static nuclei. One-shot HSE06 is HSE06's energy and levels on r²SCAN+rVV10's orbitals, without self-consistency. It hasn't been checked against measurements. A search with twice the effort, from another seed, found a lower form, by over 0.02 J/m², in 0 of 40 bare films that keep their phase. The largest gain was 0.00 J/m², or 0% of their mean surface energy. The records give the forms so found, but a film with no such start may have missed as much."], "members": [{"member": "2 layers", "r²SCAN+rVV10": 5.56}, {"member": "3 layers", "note": "A film that we count as having left this phase is 0.02 J/m² lower in r²SCAN+rVV10.", "r²SCAN+rVV10": 5.37}, {"member": "4 layers", "r²SCAN+rVV10": 5.33}, {"member": "5 layers", "note": "A film that we count as having left this phase is 0.03 J/m² lower in r²SCAN+rVV10.", "r²SCAN+rVV10": 5.32}, {"member": "6 layers", "r²SCAN+rVV10": 5.29}, {"member": "8 layers", "r²SCAN+rVV10": 5.21}, {"member": "10 layers", "r²SCAN+rVV10": 5.34}]}]}